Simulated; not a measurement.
{"formula": "La4AgSiN", "space_group": "Cmcm", "property": "relaxed structure and formation energy", "method": {"name": "r²SCAN", "program": "dft", "known_error": "On alloys and other crystals with few anions or none in our tests, it missed measured formation enthalpies by 0.05 eV per atom and volumes by 1.5% on average. Its competing phases and elements may have used any of our builds. Put on one zero, their energies agreed within 0.13 meV per atom in nine of ten, but about one magnetic run in fifty ended in another state."}, "notes": ["The hull is built from a list of measured and predicted phases of these elements, in the same method. Most of those were relaxed by a learned potential and then loosely by DFT, which in a few left the potential's cell as it was.", "In our tests the cohesive energies of 22 transition metals missed by 0.4 eV per atom on average, and a compound carries its elements' errors in proportion.", "A label such as La1 counts that element's sites, in the structure's order.", "The formation energy is relative to double hcp La, fcc Ag, diamond Si and N₂ molecules.", "Our list of phases has no other structure of this formula, so none was compared."], "caution": "Some of these results are doubtful; see the notes after them.", "structure": {"cell": {"a": 7.172, "b": 15.147, "c": 7.163}, "sites": [["La", "4c", 0, 0.0747, 0.25], ["La", "4c", 0, 0.4253, 0.25], ["La", "8d", 0.25, 0.25, 0], ["Ag", "4c", 0, 0.6162, 0.25], ["Si", "4c", 0, 0.8738, 0.25], ["N", "4c", 0, 0.2453, 0.25]], "relaxed_in": "r²SCAN", "before_relaxation": {"source": "a calculated one from the Alexandria database", "space_group": "Cmcm", "cell": {"a": 7.169, "b": 15.147, "c": 7.168}, "sites": [["La", "4c", 0, 0.0748, 0.25], ["La", "4c", 0, 0.422, 0.25], ["La", "8d", 0.25, 0.25, 0], ["Ag", "4c", 0, 0.616, 0.25], ["Si", "4c", 0, 0.8738, 0.25], ["N", "4c", 0, 0.2469, 0.25]]}}, "values": {"formation_energy_eV_per_atom": -0.733, "energy_above_hull_meV_per_atom": 54, "cohesive_energy_eV_per_atom": 4.74, "band_gap_eV": 0.0, "states_at_fermi_level_per_eV_per_atom": 0.15, "unenhanced_sommerfeld_coefficient_mJ_per_K2_per_mol_of_atoms": 0.35, "density_g_per_cm3": 6.02, "volume_Å3_per_atom": 27.79, "magnetic_order": "none", "dimensions_of_bonding": 3, "is_polar": false, "nearest_neighbours_Å": {"La–N": 2.54, "La–Ag": 2.89, "La–Si": 3.04}, "neighbours": {"La1": "1 N at 2.58 Å, 3 Si (1 at 3.04 and 2 at 3.67 Å), 2 Ag at 3.64 Å and 4 La at 3.67 Å", "La2": "1 N at 2.73 Å, 3 Ag (1 at 2.89 and 2 at 3.64 Å), 2 Si at 3.67 Å and 4 La at 3.67 Å", "La3": "2 N at 2.54 Å (180° apart), 2 Si at 3.15 Å, 2 Ag at 3.24 Å and 8 La (2 at 3.58, 2 at 3.59 and 4 at 3.67 Å)", "Ag": "9 La (1 at 2.89, 4 at 3.24 and 4 at 3.64 Å)", "Si": "9 La (1 at 3.04, 4 at 3.15 and 4 at 3.67 Å)", "N": "6 La (4 at 2.54, 1 at 2.58 and 1 at 2.73 Å) [NLa₆ octahedron]"}, "shortest_distances_of_other_pairs_Å": {"Ag–Si": 3.9}, "lowest_mixture_of_other_formulas": [{"formula": "La3AgN", "space_group": "Pnma", "share_of_atoms": 0.556, "formation_energy_eV_per_atom": -0.757, "structure_is_by_analogy": true}, {"formula": "La4Si3", "space_group": "I-43d", "share_of_atoms": 0.333, "formation_energy_eV_per_atom": -0.762, "structure_is_by_analogy": true}, {"formula": "LaN", "space_group": "I4mm", "share_of_atoms": 0.064, "formation_energy_eV_per_atom": -1.531, "structure_is_from": "our own calculations"}, {"formula": "LaAg2", "space_group": "Imma", "share_of_atoms": 0.048, "formation_energy_eV_per_atom": -0.3, "structure_is_from": "the Materials Project"}], "energy_above_that_mixture_meV_per_atom": 54}, "notes_on_the_results": {"notes": ["DFT reaches this structure both by itself and after a learned potential has taken the relaxation's first steps. No distortion of lower symmetry was looked for, except any that an order of spins or orbitals brings, so the crystal may be unstable against one.", "The states at the Fermi level are averaged over about 0.1 eV. Its bands overlap so little that this average may be what gives it most of them, so they and the Sommerfeld coefficient are only rough.", "The LaN in the mixture lies 12 meV per atom below a measured form, which is in space group Fm-3m (COD 1537959).", "No lower state came from starting with parallel spins.", "It has no gap, as the valence and conduction bands overlap, by at least 0.04 eV.", "Its bands, in r²SCAN, touch or overlap only slightly, and that functional can close a real gap."]}, "run_times": {"relaxation_and_ground_state": ["The learned potential PET-MAD, first guess at the structure, which DFT may not use (14 atoms): 10 s on 4 vCPUs (Intel Xeon).", "r²SCAN single point, 3 runs (14 atoms): from 16 s (90 k-points, light settings) to 45 s (36 k-points, spin-polarised) on 4 vCPUs (AMD EPYC), summing to 98 s.", "r²SCAN single point, 3 runs (14 atoms): from 11 s (90 k-points, spin-polarised, light settings) to 16 s (256 k-points) on 16 vCPUs (AMD EPYC), summing to 39 s.", "r²SCAN relaxation (14 atoms, 120 k-points, 8 steps): 17 s on 16 vCPUs (AMD EPYC).", "r²SCAN relaxation (14 atoms, 36 k-points, 4 steps): 15 s on 4 vCPUs (AMD EPYC).", "r²SCAN single point with band energies, 4 runs (14 atoms, 128 k-points): from 13 s (bands at 15 k-points) to 27 s (bands at 344 k-points) on 16 vCPUs, summing to 74 s.", "Together these used 43 vCPU-minutes."]}}